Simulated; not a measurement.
{"formula": "Pd3Ga", "space_group": "P4/mbm", "property": "electric field gradients and quadrupole couplings", "method": {"name": "r²SCAN", "program": "our DFT code", "known_error": "In our tests on 74 crystals, 83 quadrupole couplings of various elements lay typically 10% from the measured ones, and within 25% four times in five, though small ones can be far off."}, "notes": ["The gradients are for atoms at rest. Vzz is the tensor's principal value of largest size. A coupling is the size of eQVzz/h, for the isotope's tabulated quadrupole moment Q (Stone, IAEA, INDC(NDS)-0833, 2021). A site's number counts its element's sites in the structure's order."], "caution": "Some of these results are doubtful; see the notes after them.", "structure": {"cell": {"a": 5.371, "c": 4.096}, "sites": [["Pd", "2a", 0, 0, 0], ["Pd", "4h", 0.1918, 0.6918, 0.5], ["Ga", "2d", 0, 0.5, 0]], "relaxed_in": "r²SCAN", "starting_structure": "a guess, made by putting other elements into another crystal's structure, and relaxing or resizing it with learned potentials"}, "values": {"sites": {"Pd1": {"Vzz_1e21_V_per_m2": -6.7, "asymmetry": 0.0, "isotope": "105Pd", "quadrupole_coupling_size_MHz": 107, "highest_NQR_line_MHz": 32.1}, "Pd2": {"Vzz_1e21_V_per_m2": 3.78, "asymmetry": 0.89, "isotope": "105Pd", "quadrupole_coupling_size_MHz": 60.3, "highest_NQR_line_MHz": 16.2}, "Ga": {"Vzz_1e21_V_per_m2": 6.81, "asymmetry": 0.37, "Vzz_axis": "at right angles to c", "isotope": "69Ga", "quadrupole_coupling_size_MHz": 28.2, "highest_NQR_line_MHz": 14.4}}}, "ground_state": {"method": "r²SCAN", "program": "our DFT code", "energy_above_hull_meV_per_atom": 14, "magnetic_order": "none"}, "notes_on_the_results": {"notes": ["By Löwdin's projections, Ga's p orbital along the axis of Vzz holds 0.64 electrons, and the two across it 0.73 each on average. These counts move charge from anions to cations, so they compare only between sites with like neighbours, and to about 0.03 electron. In our tests an imbalance of under 0.2 electron followed the gradient poorly.", "The gradient at Pd1 and Pd2 is what is left of large parts that cancel. In our repeats of gradients over 0.3 × 10²¹ V/m² that passed our other checks, our DFT code's and VASP's sizes differed by over a quarter at 3 of 36 sites of Pd and 12 of 55 of Pt.", "At Pd1 and Pd2, a coarser mesh of k-points may change the gradient by up to a quarter, or by 0.04 × 10²¹ V/m² where it is small.", "Where the asymmetry is near 1, Vzz's sign and axis say little."]}, "run_times": {"this_property": ["Our DFT code, r²SCAN single point with electric field gradients (8 atoms, 3,380 k-points): 14 s on 16 vCPUs (AMD EPYC).", "Our DFT code, r²SCAN single point with electric field gradients (8 atoms, 1,568 k-points): 25 s on 4 vCPUs (AMD EPYC).", "Our DFT code, r²SCAN single point (8 atoms, 768 k-points): 17 s on 4 vCPUs (AMD EPYC).", "Together these used 6.5 vCPU-minutes."]}}